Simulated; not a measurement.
{"formula": "KAsO3", "space_group": "P-1", "property": "electric field gradients and quadrupole couplings", "method": {"name": "r²SCAN", "program": "dft", "known_error": "In our tests on 74 crystals, 83 quadrupole couplings of various elements lay typically 10% from the measured ones, and within 25% four times in five, though small ones can be far off."}, "notes": ["The gradients are for atoms at rest. Vzz is the tensor's principal value of largest size. A coupling is the size of eQVzz/h, for the isotope's tabulated quadrupole moment Q (Stone, IAEA, INDC(NDS)-0833, 2021). A site's number counts its element's sites in the structure's order.", "The remaining notes are on the crystal's structure and ground state.", "The gap in r²SCAN is typically 20 to 30% too narrow, by our tests."], "caution": "Some of these results are doubtful; see the notes after them.", "structure": {"cell": {"a": 7.573, "b": 7.579, "c": 10.32, "alpha": 85.41, "beta": 68.82, "gamma": 73.01}, "sites": [["K", "2i", 0.09, 0.3974, 0.1609], ["K", "2i", 0.2453, 0.2618, 0.4985], ["K", "2i", 0.2704, 0.9496, 0.837], ["As", "2i", 0.1686, 0.8602, 0.206], ["As", "2i", 0.2697, 0.7632, 0.4765], ["As", "2i", 0.4749, 0.4795, 0.7984], ["O", "2i", -0.0012, 0.251, 0.7566], ["O", "2i", 0.1142, 0.6407, 0.5442], ["O", "2i", 0.1443, 0.0412, 0.1092], ["O", "2i", 0.1921, 0.9267, 0.3588], ["O", "2i", 0.2406, 0.5399, 0.8942], ["O", "2i", 0.3325, 0.8799, 0.5709], ["O", "2i", 0.4035, 0.365, 0.2374], ["O", "2i", 0.4099, 0.7136, 0.122], ["O", "2i", 0.5013, 0.3733, 0.6419]], "relaxed_in": "r²SCAN", "starting_structure": "a calculated one from the Materials Project"}, "values": {"sites": {"K1": {"Vzz_1e21_V_per_m2": 1.74, "asymmetry": 0.63, "isotope": "39K", "quadrupole_coupling_size_MHz": 2.54, "highest_NQR_line_MHz": 1.35}, "K2": {"Vzz_1e21_V_per_m2": 2.3, "asymmetry": 0.57, "isotope": "39K", "quadrupole_coupling_size_MHz": 3.35, "highest_NQR_line_MHz": 1.77}, "K3": {"Vzz_1e21_V_per_m2": 3.08, "asymmetry": 0.6, "isotope": "39K", "quadrupole_coupling_size_MHz": 4.49, "highest_NQR_line_MHz": 2.37}, "As1": {"Vzz_1e21_V_per_m2": -17.2, "asymmetry": 0.76, "Vzz_axis": "at 30° to its shortest bond (to O)", "isotope": "75As", "quadrupole_coupling_size_MHz": 130, "highest_NQR_line_MHz": 70.7}, "As2": {"Vzz_1e21_V_per_m2": -19.7, "asymmetry": 0.63, "Vzz_axis": "at 28° to its shortest bond (to O)", "isotope": "75As", "quadrupole_coupling_size_MHz": 148, "highest_NQR_line_MHz": 78.8}, "As3": {"Vzz_1e21_V_per_m2": -18.3, "asymmetry": 0.7, "Vzz_axis": "at 28° to its shortest bond (to O)", "isotope": "75As", "quadrupole_coupling_size_MHz": 138, "highest_NQR_line_MHz": 74.3}, "O1": {"Vzz_1e21_V_per_m2": 14.2, "asymmetry": 0.04, "isotope": "17O", "quadrupole_coupling_size_MHz": 8.79, "highest_NQR_line_MHz": 2.64}, "O2": {"Vzz_1e21_V_per_m2": 14.6, "asymmetry": 0.05, "isotope": "17O", "quadrupole_coupling_size_MHz": 9.03, "highest_NQR_line_MHz": 2.71}, "O3": {"Vzz_1e21_V_per_m2": 14.1, "asymmetry": 0.13, "isotope": "17O", "quadrupole_coupling_size_MHz": 8.71, "highest_NQR_line_MHz": 2.6}, "O4": {"Vzz_1e21_V_per_m2": 13.3, "asymmetry": 0.81, "isotope": "17O", "quadrupole_coupling_size_MHz": 8.25, "highest_NQR_line_MHz": 2.25}, "O5": {"Vzz_1e21_V_per_m2": 14.2, "asymmetry": 0.11, "isotope": "17O", "quadrupole_coupling_size_MHz": 8.81, "highest_NQR_line_MHz": 2.64}, "O6": {"Vzz_1e21_V_per_m2": 14.3, "asymmetry": 0.14, "isotope": "17O", "quadrupole_coupling_size_MHz": 8.85, "highest_NQR_line_MHz": 2.64}, "O7": {"Vzz_1e21_V_per_m2": 14.2, "asymmetry": 0.05, "isotope": "17O", "quadrupole_coupling_size_MHz": 8.81, "highest_NQR_line_MHz": 2.64}, "O8": {"Vzz_1e21_V_per_m2": 13.4, "asymmetry": 0.79, "isotope": "17O", "quadrupole_coupling_size_MHz": 8.31, "highest_NQR_line_MHz": 2.28}, "O9": {"Vzz_1e21_V_per_m2": 13.5, "asymmetry": 0.76, "isotope": "17O", "quadrupole_coupling_size_MHz": 8.35, "highest_NQR_line_MHz": 2.3}}}, "ground_state": {"method": "r²SCAN", "program": "dft", "energy_above_hull_meV_per_atom": 0, "magnetic_order": "none"}, "notes_on_the_results": {"notes": ["By Löwdin's projections, As1's p orbital along the axis of Vzz holds 0.66 electrons, and the two across it 0.68 each on average; As2's p orbital along the axis of Vzz holds 0.66 electrons, and the two across it 0.68 each on average; As3's p orbital along the axis of Vzz holds 0.66 electrons, and the two across it 0.68 each on average. These counts move charge from anions to cations, so they compare only between sites with like neighbours, and to about 0.03 electron. In our tests an imbalance of under 0.2 electron followed the gradient poorly.", "Where the asymmetry is near 1, Vzz's sign and axis say little."]}, "run_times": {"this_property": ["r²SCAN single point with electric field gradients (30 atoms, 80 k-points): 38 s on 16 vCPUs (Intel Xeon).", "r²SCAN single point (30 atoms, 80 k-points): 21 s on 16 vCPUs (AMD EPYC).", "Together these used 16 vCPU-minutes."]}}